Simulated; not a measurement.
{"material": "amorphous Al₁O₀.₆N₀.₆ on monolayer MoS₂", "family": "amorphous insulators on monolayer channels", "design": {"channel": "MoS2", "host": "Al", "guest": "Al", "share": 0.1, "nitrogen": 0.5}, "what": "one periodic stack of amorphous Al₁O₀.₆N₀.₆ and monolayer MoS₂, with two interfaces", "formula": "Al69Mo12H8N43O43S24", "method": "A stack is periodic, with one perfect trigonal prismatic sheet of 12 formula units between the two faces of a film of the insulator. The film was melted and quenched alone by the learned potential PET-MAD, with every mass set to 25 u, and four hydrogens on each face, which extra anions balance (two H₂O in an oxide). Restraints kept it within 21 Å, the anions apart, and each hydrogen on an anion near its face. That potential, with D3's dispersion, laid the sheet on the film and set the stack's height. Then r²SCAN+rVV10 relaxed its atoms for up to about eight steps at Γ, and r²SCAN at one other k-point lined up the sheet and the film's middle by the potentials at their atoms. The insulator's edges are medians over 6 cells of the glass alone, which PET-MAD quenched and r²SCAN relaxed. They are from PBE0 with 1/ε∞ of exact exchange, in one snapshot of PET-MAD's zero-point and 300 K vibrations. The sheet is cut from the 2H crystal, as r²SCAN+rVV10 relaxes that. Its edges are the free sheet's in HSE06, each moved as spin–orbit coupling moves r²SCAN's. The code is our DFT code, but for the crystal, the spin–orbit shifts and the glass's ε∞, which are VASP's.", "check_against_measurements": {"summary": "This method failed its check, against 20 barriers for holes by photoemission on MoS₂ and WS₂ of one or more layers. A change of insulator was 1.31 eV off (root mean square), where 0.5 was allowed and predicting no change gives 1.28. The values were 1.0 eV off, and the worst, one each of TiO₂ and ZnO, 2.5 eV. Three changes of channel on silica were 0.95 eV off, against 0.57. Six conduction edges by internal photoemission were from 0.4 eV too low to 1.4 eV too high. These figures are from before hydrogen was tethered to the anions in the melt. The channel's gap, which the barrier for electrons subtracts, is unchecked, as are the density, the permittivity and the bonds.", "properties": {}}, "caveats": ["The barriers rest on the dipoles of the film's faces, which the potential and the assumed amount of hydrogen set, and the standard errors leave that out. The potential feels no long-range field, and nothing keeps a film unpolarised. So a stack's barriers are for the film's middle, between faces whose own can differ by 2 eV. An insulator that is grown on a sheet may meet it quite differently, and its screening of the sheet's gap isn't included.", "A stack has a gap if r²SCAN gives it over 0.3 eV at its one k-point. The others are averaged in, and the mean is unsound if they are the majority.", "By our own rule, a cell is partly crystallised if its cations' strongest Bragg peak is over half a perfect crystal's. Glassy ones have 0.15 to 0.4 of it, and some lie between.", "The hybrid's gaps of these glasses can miss those of real films by about 2 eV either way. Silica's is 9.9 eV against a measured 8.9 (Afanas'ev and Stesmans, 2000).", "The quick quench leaves defects in some films, such as molecules of water, or silicon with under four anions."], "against_photoemission": "This very pair wasn't compared. In the check's Al₂O₃ on monolayer MoS₂, the insulator's conduction edge over the channel's valence edge is 0.31 eV above one group's measured value, and the barrier for holes is 0.61 eV below one group's measured value. In the check's Al₂O₃ on multilayer MoS₂, the barrier for holes is within 0.1 eV of the median of 2 series of measurements (whose values span 0.0 eV). Nitrogen moves the valence edge, and this design may miss by another amount.", "this_stack": {"electron_barrier_ev": 2.049, "hole_barrier_ev": 0.561, "r2scan_gap_at_one_k_point_ev": 0.937}, "mean_of_all_stacks": {"electron_barrier_ev": 1.846, "hole_barrier_ev": 0.762, "percent_with_a_gap": 87.5}, "partly_crystallised": false, "strongest_bragg_peak_of_the_cations": 0.214, "closest_pair_across_without_hydrogen": {"atoms": "S–O", "angstrom": 2.99}, "hydrogens_on_no_anion": 0, "oxygens_with_two_or_more_hydrogens": 0, "quench_ps": 14.7, "structure_from_learned_potential": {"lattice_angstrom": [[11.0, 0.0, 0.0], [-5.5, 9.526, 0.0], [0.0, 0.0, 26.573]], "sites_fractional": [["Mo", 0.1643, 0.6767, 0.0625], ["S", 0.8306, 0.3432, 0.0038], ["S", 0.8327, 0.3432, 0.1198], ["Mo", 0.329, 0.0089, 0.0637], ["S", 0.9973, 0.6775, 0.0043], ["S", 0.9976, 0.6757, 0.1212], ["Mo", 0.1632, 0.1778, 0.0638], ["S", 0.8309, 0.8443, 0.0042], ["S", 0.8288, 0.8446, 0.1212], ["Mo", 0.3302, 0.5104, 0.0624], ["S", 0.998, 0.1766, 0.0044], ["S", 0.9961, 0.1775, 0.1215], ["Mo", 0.4972, 0.844, 0.0623], ["S", 0.1644, 0.5106, 0.0037], ["S", 0.1642, 0.5108, 0.1208], ["Mo", 0.496, 0.3447, 0.0632], ["S", 0.1625, 0.0106, 0.006], ["S", 0.1622, 0.0099, 0.1224], ["Mo", 0.6633, 0.6782, 0.0622], ["S", 0.3293, 0.3426, 0.0047], ["S", 0.3306, 0.3457, 0.122], ["Mo", 0.8301, 0.0106, 0.0626], ["S", 0.4966, 0.6773, 0.0037], ["S", 0.4967, 0.6781, 0.1204], ["Mo", 0.6643, 0.1757, 0.0622], ["S", 0.3304, 0.8445, 0.0044], ["S", 0.3306, 0.8424, 0.1215], ["Mo", 0.8307, 0.5104, 0.0624], ["S", 0.4948, 0.1767, 0.0057], ["S", 0.4983, 0.1777, 0.1206], ["Mo", 0.9956, 0.8427, 0.0635], ["S", 0.6628, 0.5099, 0.0041], ["S", 0.6643, 0.513, 0.1207], ["Mo", 0.9988, 0.3436, 0.0622], ["S", 0.6637, 0.0099, 0.0037], ["S", 0.6635, 0.01, 0.1211], ["Al", 0.9879, 0.8634, 0.2535], ["O", 0.4198, 0.1349, 0.2329], ["O", 0.008, 0.8633, 0.8469], ["Al", 0.4729, 0.4034, 0.4463], ["Al", 0.2091, 0.1279, 0.4227], ["O", 0.4464, 0.9814, 0.5136], ["N", 0.1255, 0.6879, 0.3603], ["N", 0.611, 0.4621, 0.286], ["Al", 0.9851, 0.3345, 0.4785], ["N", 0.2478, 0.7673, 0.6262], ["O", 0.5367, 0.8426, 0.6214], ["O", 0.7413, 0.681, 0.3942], ["O", 0.2332, 0.6565, 0.8349], ["O", 0.5003, 0.444, 0.7593], ["N", 0.9279, 0.1807, 0.7354], ["O", 0.9668, 0.9038, 0.7465], ["Al", 0.8183, 0.6706, 0.4536], ["Al", 0.1567, 0.986, 0.7431], ["N", 0.4602, 0.4683, 0.3825], ["Al", 0.6379, 0.3672, 0.7537], ["O", 0.8945, 0.9981, 0.5497], ["N", 0.4302, 0.0693, 0.6116], ["Al", 0.3672, 0.2828, 0.7318], ["Al", 0.7737, 0.8245, 0.3504], ["Al", 0.7889, 0.7061, 0.562], ["O", 0.7316, 0.5146, 0.706], ["O", 0.8981, 0.5353, 0.2923], ["O", 0.141, 0.0983, 0.4869], ["N", 0.2587, 0.9278, 0.7872], ["O", 0.701, 0.942, 0.2562], ["N", 0.7217, 0.0896, 0.5455], ["Al", 0.4515, 0.632, 0.3809], ["O", 0.0406, 0.5465, 0.561], ["N", 0.1494, 0.8386, 0.2664], ["O", 0.2023, 0.159, 0.7619], ["N", 0.2653, 0.5439, 0.3549], ["Al", 0.663, 0.2467, 0.8526], ["Al", 0.9531, 0.1872, 0.385], ["Al", 0.4673, 0.4782, 0.2625], ["N", 0.5469, 0.2484, 0.5343], ["N", 0.5651, 0.6018, 0.667], ["O", 0.6285, 0.1201, 0.8001], ["O", 0.6967, 0.371, 0.2169], ["O", 0.5857, 0.7478, 0.337], ["Al", 0.1718, 0.5908, 0.6649], ["O", 0.8904, 0.1647, 0.4498], ["N", 0.8625, 0.0212, 0.3494], ["O", 0.7275, 0.9075, 0.6864], ["Al", 0.6448, 0.4935, 0.6374], ["O", 0.1926, 0.9396, 0.6813], ["Al", 0.1044, 0.52, 0.3901], ["N", 0.777, 0.5373, 0.5828], ["Al", 0.2904, 0.5377, 0.8278], ["Al", 0.1495, 0.8127, 0.4137], ["Al", 0.4319, 0.2439, 0.589], ["O", 0.5817, 0.1621, 0.9058], ["Al", 0.709, 0.4141, 0.5234], ["N", 0.9707, 0.6426, 0.7802], ["N", 0.6686, 0.4089, 0.8244], ["N", 0.4011, 0.2101, 0.4319], ["Al", 0.2914, 0.8395, 0.6923], ["Al", 0.8967, 0.0024, 0.7132], ["O", 0.1836, 0.4006, 0.7903], ["Al", 0.137, 0.2004, 0.6371], ["O", 0.9687, 0.2191, 0.2642], ["Al", 0.6344, 0.5086, 0.3565], ["Al", 0.8225, 0.37, 0.3276], ["O", 0.7018, 0.1571, 0.6649], ["N", 0.932, 0.3533, 0.3787], ["N", 0.6479, 0.5203, 0.4847], ["Al", 0.2799, 0.3795, 0.3483], ["Al", 0.5765, 0.2477, 0.2722], ["Al", 0.7038, 0.9023, 0.5323], ["O", 0.39, 0.7884, 0.2807], ["Al", 0.3644, 0.7227, 0.5917], ["N", 0.48, 0.2036, 0.7351], ["Al", 0.7757, 0.5414, 0.2481], ["Al", 0.1842, 0.9423, 0.8478], ["N", 0.1271, 0.5101, 0.4587], ["Al", 0.6541, 0.7689, 0.6317], ["N", 0.4397, 0.5363, 0.8556], ["Al", 0.8906, 0.2707, 0.6738], ["N", 0.8478, 0.3947, 0.4871], ["Al", 0.5805, 0.5264, 0.8223], ["Al", 0.4735, 0.1315, 0.4762], ["Al", 0.799, 0.1019, 0.2867], ["Al", 0.0163, 0.5724, 0.4923], ["Al", 0.5241, 0.5406, 0.5319], ["Al", 0.0124, 0.7093, 0.3165], ["N", 0.9716, 0.4657, 0.6631], ["N", 0.6269, 0.7207, 0.5585], ["Al", 0.0035, 0.8667, 0.645], ["Al", 0.6076, 0.9657, 0.6728], ["Al", 0.3023, 0.5617, 0.4807], ["Al", 0.0363, 0.0131, 0.3412], ["N", 0.7089, 0.2067, 0.2957], ["Al", 0.6367, 0.6088, 0.7296], ["Al", 0.8611, 0.4759, 0.812], ["N", 0.6193, 0.1541, 0.4324], ["Al", 0.5595, 0.0959, 0.5615], ["O", 0.5509, 0.3123, 0.6449], ["Al", 0.1313, 0.2769, 0.7451], ["N", 0.6898, 0.3845, 0.3747], ["Al", 0.382, 0.4733, 0.6432], ["O", 0.8074, 0.3623, 0.7498], ["Al", 0.2533, 0.9285, 0.6079], ["Al", 0.4589, 0.0433, 0.7674], ["O", 0.426, 0.143, 0.3226], ["O", 0.5361, 0.6521, 0.2372], ["O", 0.1329, 0.9639, 0.3903], ["N", 0.2624, 0.3252, 0.6871], ["O", 0.628, 0.904, 0.473], ["O", 0.8297, 0.7976, 0.6212], ["N", 0.2056, 0.673, 0.7244], ["N", 0.1171, 0.0575, 0.2735], ["Al", 0.9064, 0.1585, 0.5661], ["O", 0.3215, 0.877, 0.434], ["O", 0.3547, 0.7064, 0.5251], ["Al", 0.9272, 0.5689, 0.7122], ["O", 0.4825, 0.4437, 0.5904], ["O", 0.2942, 0.0337, 0.8957], ["N", 0.8619, 0.3212, 0.8416], ["Al", 0.8171, 0.2191, 0.7803], ["N", 0.9971, 0.694, 0.4528], ["O", 0.8561, 0.71, 0.2222], ["Al", 0.5511, 0.801, 0.2758], ["Al", 0.431, 0.8397, 0.4725], ["N", 0.713, 0.6867, 0.7891], ["O", 0.9706, 0.6955, 0.6609], ["O", 0.0229, 0.0326, 0.6653], ["Al", 0.2112, 0.2648, 0.5251], ["Al", 0.5234, 0.2001, 0.3808], ["Al", 0.2789, 0.0384, 0.2782], ["N", 0.2925, 0.3682, 0.2785], ["N", 0.9939, 0.2466, 0.6249], ["N", 0.9214, 0.8142, 0.3196], ["N", 0.4708, 0.9649, 0.7088], ["Al", 0.7116, 0.0882, 0.4708], ["O", 0.4246, 0.6889, 0.4382], ["N", 0.2425, 0.1999, 0.5842], ["O", 0.0899, 0.8981, 0.5819], ["Al", 0.9438, 0.5684, 0.6113], ["O", 0.8779, 0.7977, 0.5065], ["Al", 0.0263, 0.9606, 0.529], ["Al", 0.0936, 0.4186, 0.5863], ["N", 0.3578, 0.4306, 0.4947], ["N", 0.064, 0.3013, 0.5318], ["Al", 0.1701, 0.713, 0.7856], ["Al", 0.7771, 0.3359, 0.4226], ["Al", 0.524, 0.1497, 0.6723], ["N", 0.1386, 0.2134, 0.3787], ["Al", 0.1246, 0.2243, 0.2634], ["Al", 0.9001, 0.7694, 0.7964], ["N", 0.2676, 0.5363, 0.6179], ["Al", 0.2648, 0.6896, 0.3227], ["H", 0.7519, 0.3382, 0.1993], ["H", 0.1867, 0.7946, 0.2416], ["H", 0.4233, 0.1313, 0.1965], ["H", 0.628, 0.6874, 0.2215], ["H", 0.928, 0.3221, 0.8683], ["H", 0.2541, 0.0376, 0.9276], ["H", 0.4798, 0.1113, 0.9064], ["H", 0.4757, 0.5982, 0.8869]]}, "structure_after_r2scan": {"lattice_angstrom": [[11.0, 0.0, 0.0], [-5.5, 9.526, 0.0], [0.0, 0.0, 26.573]], "sites_fractional": [["Mo", 0.2063, 0.7786, 0.0604], ["S", 0.8731, 0.4454, 0.0016], ["S", 0.8746, 0.446, 0.1189], ["Mo", 0.373, 0.1118, 0.0601], ["S", 0.0395, 0.7788, 0.0017], ["S", 0.0401, 0.7782, 0.1195], ["Mo", 0.2064, 0.2794, 0.0609], ["S", 0.8726, 0.9453, 0.0024], ["S", 0.8731, 0.9447, 0.1203], ["Mo", 0.3734, 0.6126, 0.0609], ["S", 0.0392, 0.278, 0.0021], ["S", 0.0406, 0.2798, 0.1199], ["Mo", 0.5408, 0.9462, 0.0608], ["S", 0.2071, 0.6122, 0.0017], ["S", 0.2064, 0.6124, 0.1195], ["Mo", 0.5389, 0.4451, 0.0605], ["S", 0.2051, 0.1121, 0.0024], ["S", 0.2066, 0.1121, 0.1195], ["Mo", 0.7064, 0.7786, 0.0611], ["S", 0.3726, 0.4457, 0.002], ["S", 0.3732, 0.4457, 0.1198], ["Mo", 0.8734, 0.112, 0.0615], ["S", 0.5404, 0.7791, 0.0021], ["S", 0.5398, 0.7796, 0.1196], ["Mo", 0.7064, 0.2786, 0.0605], ["S", 0.3738, 0.9448, 0.0019], ["S", 0.373, 0.9453, 0.1192], ["Mo", 0.8731, 0.6123, 0.0606], ["S", 0.5398, 0.2795, 0.0017], ["S", 0.5385, 0.2778, 0.1186], ["Mo", 0.0391, 0.9445, 0.061], ["S", 0.7061, 0.6123, 0.0019], ["S", 0.7051, 0.6105, 0.1193], ["Mo", 0.0405, 0.4457, 0.0604], ["S", 0.7082, 0.1123, 0.0023], ["S", 0.7065, 0.1127, 0.1201], ["Al", 0.9831, 0.8432, 0.2537], ["O", 0.4143, 0.1143, 0.2317], ["O", 0.9953, 0.8399, 0.8475], ["Al", 0.4637, 0.3814, 0.4464], ["Al", 0.1998, 0.1044, 0.4231], ["O", 0.4379, 0.9601, 0.5128], ["N", 0.1161, 0.6643, 0.3607], ["N", 0.605, 0.4437, 0.2851], ["Al", 0.9752, 0.3112, 0.4791], ["N", 0.2353, 0.7419, 0.6274], ["O", 0.5251, 0.8179, 0.6225], ["O", 0.7334, 0.6599, 0.3944], ["O", 0.218, 0.6301, 0.8371], ["O", 0.4885, 0.4189, 0.7607], ["N", 0.9164, 0.1564, 0.7364], ["O", 0.955, 0.8771, 0.7465], ["Al", 0.8089, 0.6485, 0.4542], ["Al", 0.1452, 0.9609, 0.7432], ["N", 0.4529, 0.4453, 0.3819], ["Al", 0.6253, 0.3426, 0.7553], ["O", 0.8853, 0.9751, 0.5506], ["N", 0.4192, 0.0452, 0.6121], ["Al", 0.3551, 0.2581, 0.7332], ["Al", 0.7666, 0.8026, 0.3501], ["Al", 0.7802, 0.6837, 0.5634], ["O", 0.7185, 0.4895, 0.7075], ["O", 0.8918, 0.5149, 0.2919], ["O", 0.1315, 0.0739, 0.4875], ["N", 0.2465, 0.903, 0.7882], ["O", 0.6925, 0.9206, 0.2547], ["N", 0.7115, 0.0659, 0.546], ["Al", 0.4447, 0.6092, 0.3812], ["O", 0.0297, 0.5211, 0.5618], ["N", 0.1445, 0.8187, 0.2666], ["O", 0.1897, 0.1331, 0.7631], ["N", 0.2589, 0.5232, 0.3551], ["Al", 0.6506, 0.2224, 0.8547], ["Al", 0.9437, 0.1639, 0.3851], ["Al", 0.4597, 0.4596, 0.263], ["N", 0.5383, 0.2257, 0.5351], ["N", 0.5533, 0.5767, 0.6681], ["O", 0.6154, 0.0959, 0.802], ["O", 0.6959, 0.3537, 0.2159], ["O", 0.5779, 0.7247, 0.3363], ["Al", 0.1613, 0.5661, 0.6666], ["O", 0.8796, 0.1419, 0.4498], ["N", 0.8546, 0.9997, 0.3483], ["O", 0.7163, 0.8833, 0.6875], ["Al", 0.6332, 0.469, 0.6379], ["O", 0.1827, 0.9155, 0.6819], ["Al", 0.0957, 0.4962, 0.3901], ["N", 0.7681, 0.5141, 0.5836], ["Al", 0.2783, 0.5141, 0.8286], ["Al", 0.1392, 0.7885, 0.4141], ["Al", 0.4217, 0.2201, 0.5898], ["O", 0.5662, 0.1407, 0.9083], ["Al", 0.7002, 0.3916, 0.5236], ["N", 0.9594, 0.6175, 0.781], ["N", 0.6577, 0.385, 0.826], ["N", 0.3927, 0.188, 0.4319], ["Al", 0.2817, 0.8151, 0.6933], ["Al", 0.8856, 0.9776, 0.7141], ["O", 0.172, 0.3742, 0.7921], ["Al", 0.1262, 0.177, 0.638], ["O", 0.9614, 0.1947, 0.2611], ["Al", 0.6281, 0.4872, 0.3562], ["Al", 0.8159, 0.3487, 0.3269], ["O", 0.6914, 0.1332, 0.6658], ["N", 0.9238, 0.3299, 0.378], ["N", 0.6383, 0.4973, 0.4847], ["Al", 0.2718, 0.3571, 0.3487], ["Al", 0.5711, 0.2289, 0.271], ["Al", 0.6946, 0.8788, 0.533], ["O", 0.3832, 0.7708, 0.2822], ["Al", 0.3525, 0.6985, 0.5926], ["N", 0.4677, 0.1786, 0.7363], ["Al", 0.7711, 0.5239, 0.2479], ["Al", 0.1718, 0.9256, 0.8473], ["N", 0.1173, 0.4864, 0.4588], ["Al", 0.6423, 0.7444, 0.6328], ["N", 0.4299, 0.5162, 0.8561], ["Al", 0.8802, 0.2475, 0.6745], ["N", 0.8388, 0.372, 0.4871], ["Al", 0.5699, 0.5023, 0.8236], ["Al", 0.467, 0.1124, 0.4766], ["Al", 0.7924, 0.0806, 0.2853], ["Al", 0.0074, 0.5495, 0.4927], ["Al", 0.5148, 0.5172, 0.5326], ["Al", 0.0061, 0.6884, 0.3163], ["N", 0.9603, 0.4428, 0.665], ["N", 0.6175, 0.6973, 0.5595], ["Al", 0.9919, 0.8428, 0.6462], ["Al", 0.5969, 0.9419, 0.6737], ["Al", 0.2931, 0.5386, 0.481], ["Al", 0.0289, 0.9913, 0.3411], ["N", 0.7049, 0.188, 0.293], ["Al", 0.6236, 0.5833, 0.7307], ["Al", 0.85, 0.4502, 0.8128], ["N", 0.6109, 0.1324, 0.4322], ["Al", 0.5483, 0.0713, 0.5622], ["O", 0.5391, 0.2881, 0.646], ["Al", 0.1194, 0.2521, 0.7465], ["N", 0.6828, 0.3619, 0.3738], ["Al", 0.371, 0.4482, 0.6439], ["O", 0.7956, 0.3379, 0.7516], ["Al", 0.2419, 0.904, 0.6092], ["Al", 0.4467, 0.0185, 0.7686], ["O", 0.4212, 0.123, 0.3217], ["O", 0.5232, 0.6315, 0.2359], ["O", 0.1243, 0.941, 0.3904], ["N", 0.2507, 0.3009, 0.6884], ["O", 0.6188, 0.8808, 0.4738], ["O", 0.8184, 0.7743, 0.6225], ["N", 0.2019, 0.65, 0.7262], ["N", 0.1115, 0.0362, 0.2735], ["Al", 0.8962, 0.1349, 0.5668], ["O", 0.3109, 0.8481, 0.4334], ["O", 0.3452, 0.6831, 0.5257], ["Al", 0.9118, 0.5426, 0.7133], ["O", 0.4738, 0.4204, 0.591], ["O", 0.2815, 0.0355, 0.8923], ["N", 0.8494, 0.2952, 0.8433], ["Al", 0.8043, 0.1936, 0.7815], ["N", 0.9873, 0.6711, 0.4534], ["O", 0.8547, 0.6917, 0.2208], ["Al", 0.5431, 0.7812, 0.2758], ["Al", 0.422, 0.8162, 0.4728], ["N", 0.7011, 0.6617, 0.79], ["O", 0.9588, 0.672, 0.6628], ["O", 0.0128, 0.0097, 0.6664], ["Al", 0.2013, 0.2407, 0.5257], ["Al", 0.5151, 0.1791, 0.3809], ["Al", 0.2734, 0.0176, 0.2781], ["N", 0.2855, 0.3465, 0.2789], ["N", 0.9842, 0.2249, 0.6254], ["N", 0.9135, 0.792, 0.3191], ["N", 0.4605, 0.9422, 0.7097], ["Al", 0.7012, 0.065, 0.4713], ["O", 0.4173, 0.6646, 0.4387], ["N", 0.2327, 0.1775, 0.5853], ["O", 0.0784, 0.8736, 0.5829], ["Al", 0.9361, 0.5468, 0.6126], ["O", 0.8674, 0.7739, 0.5074], ["Al", 0.016, 0.9363, 0.5296], ["Al", 0.0853, 0.3957, 0.5862], ["N", 0.3483, 0.407, 0.4952], ["N", 0.0537, 0.2765, 0.5322], ["Al", 0.1592, 0.6883, 0.7868], ["Al", 0.7694, 0.3131, 0.4223], ["Al", 0.5127, 0.1255, 0.6732], ["N", 0.1297, 0.1904, 0.3788], ["Al", 0.1182, 0.2025, 0.2633], ["Al", 0.8878, 0.7439, 0.7969], ["N", 0.2573, 0.5121, 0.6185], ["Al", 0.2596, 0.6716, 0.3246], ["H", 0.7582, 0.3192, 0.2069], ["H", 0.1811, 0.7715, 0.243], ["H", 0.4135, 0.0977, 0.1961], ["H", 0.6145, 0.6683, 0.2197], ["H", 0.918, 0.298, 0.8692], ["H", 0.2459, 0.0675, 0.9193], ["H", 0.4647, 0.0981, 0.9084], ["H", 0.4702, 0.5876, 0.8846]]}, "definitions": "The barrier for holes is the channel's valence edge less the insulator's, and that for electrons is the insulator's conduction edge less the channel's. By our own rule, the glass's valence edge passes over one filled level for every 20 anions, which in oxides usually puts it 0.2 to 0.7 eV under the highest, and with nitrogen can put it further. Its conduction edge passes over up to as many empty levels that are spread over fewer than ten atoms.", "run_times": ["r²SCAN and HSE06 on the channel in our DFT code, 2 runs (3 to 12 atoms): 8 to 30 s each on 16 vCPUs (AMD EPYC, Intel Xeon).", "melt, quench and vibrations of the glass with PET-MAD, 6 runs (132 atoms): 2,852 to 2,933 s each on 4 vCPUs (AMD EPYC).", "r²SCAN relaxation of the glass in our DFT code, 6 runs (132 atoms): 133 to 817 s each on 16 vCPUs (AMD EPYC, Intel Xeon).", "levels of the glass in our DFT code, once with HSE06 and twice with dielectric-dependent PBE0, 6 runs (132 atoms): 118 to 254 s each on 16 vCPUs (AMD EPYC, Intel Xeon).", "melt and quench of the film with PET-MAD, 16 runs (163 atoms): 1,127 to 2,850 s each on 4 vCPUs (AMD EPYC, Intel Xeon).", "relaxation of the sheet on the film with PET-MAD and D3, 16 runs (199 atoms): 356 to 459 s each on 4 vCPUs (Intel Xeon).", "r²SCAN+rVV10 relaxation of the stack in our DFT code, 16 runs (199 atoms): 49 to 370 s each on 16 vCPUs (AMD EPYC, Intel Xeon)."]}